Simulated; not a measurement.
{"formula": "FeRh4Ir", "space_group": "Pmmm", "property": "altermagnetism and spin splitting", "method": {"name": "r²SCAN", "program": "dft", "known_error": "Its classing of a given order agreed with a second analysis for all 137 antiferromagnets in our tests, so it is as sure as the calculated order and structure."}, "notes": ["The values leave out spin–orbit coupling.", "The remaining notes are on the crystal's structure and ground state.", "r²SCAN puts the magnetic metals Cr, Fe and Co too low in energy beside many of their compounds, so one that has been made can seem unstable, most of all where that element is among its competing phases.", "r²SCAN can give a metal moments that are too large, or that the real one lacks, and can choose the wrong order."], "structure": {"cell": {"a": 2.691, "b": 3.764, "c": 8.08}, "sites": [["Fe", "1a", 0, 0, 0], ["Rh", "2q", 0, 0, 0.3314], ["Rh", "2t", 0.5, 0.5, 0.1627], ["Ir", "1h", 0.5, 0.5, 0.5]], "relaxed_in": "r²SCAN", "starting_structure": "a calculated one from the Alexandria database"}, "values": {"is_altermagnet": false, "largest_spin_moment_within_a_sphere_μB": 3.27}, "ground_state": {"method": "r²SCAN", "program": "dft", "energy_above_hull_meV_per_atom": 60, "magnetic_order": "antiferromagnetic"}, "notes_on_the_results": {"notes": ["In the calculated order, spins are parallel out to 7.99 Å, and opposed in half of the Fe–Fe pairs at 8.08 Å and in all at 8.52 Å. The real crystal's pattern can be another.", "It isn't an altermagnet, since a translation takes one spin's atoms to the other's, which makes the two spins' bands the same at every k-point. None of the orders that were searched is one."]}}